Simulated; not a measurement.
{"formula": "AgBi(SO4)2", "space_group": "R-3", "property": "refractive index and optical absorption", "method": {"name": "r²SCAN with spin–orbit coupling, by independent particles, with the shift that would give HSE06's gap without the coupling, and without excitons, local fields or phonons", "program": "dft", "known_error": "In our tests it missed 15 measured gaps of compounds of Tl, Pb or Bi by 0.4 eV on average, mostly too low, and eight refractive indices were 4% too high."}, "notes": ["Each transition is smeared by 0.1 eV, which limits how well an onset is placed.", "The remaining notes are on the crystal's structure and ground state.", "r²SCAN puts Cu's and Ag's filled d levels too high, so such a compound's gap is typically 0.8 to 1.5 eV too narrow, and can close.", "With spin–orbit coupling a gap in r²SCAN is usually too narrow, so it needn't be nearer the real one than the gap without."], "values": {"refractive_index_at_long_wavelengths": 1.87, "electronic_permittivity": 3.49, "refractive_index_at_589_nm": 1.91, "refractive_index_at_589_nm_by_polarisation": {"across c": 1.9, "along c": 1.92}, "birefringence_at_long_wavelengths": 0.021, "birefringence_at_589_nm": 0.024, "abbe_number": 32, "onset_of_direct_absorption_at_1_per_μm_eV": 4.66, "onset_above_band_gap_eV": 0.36, "onset_of_direct_absorption_at_10_per_μm_eV": 4.68, "direct_absorption_at_589_nm_per_μm": 0, "efficiency_of_an_ideal_solar_cell_0.5_μm_thick_by_direct_absorption_percent": 0.0}, "structure": {"cell": {"a": 5.037, "c": 21.271}, "sites": [["Ag", "3a", 0, 0, 0], ["Bi", "3b", 0, 0, 0.5], ["S", "6c", 0, 0, 0.2568], ["O", "6c", 0, 0, 0.3247], ["O", "18f", 0.0277, 0.2907, 0.7684]], "relaxed_in": "r²SCAN", "starting_structure": "a calculated one from the Alexandria database"}, "ground_state": {"method": "r²SCAN", "program": "dft", "energy_above_hull_meV_per_atom": 32, "magnetic_order": "none"}, "notes_on_the_results": {"notes": ["Every transition is moved up by 1.32 eV, which without the coupling would make the least direct gap 5.59 eV, as in HSE06. The coupling narrows r²SCAN's least direct gap by 0.93 eV, to 3.34 eV, which the shift makes 4.66 eV. It narrows r²SCAN's band gap by 0.84 eV, and the same change turns the 5.13 eV in HSE06 into 4.30 eV.", "All polarisations reach 1 per μm together, at 4.66 eV.", "Up to 12 eV, the mean ε₂, smoothed, has 5 peaks, of which the lowest in energy and the most prominent are 1.8 at 4.8 eV, 1.9 at 5.9 eV, 3.3 at 7.5 eV and 3.1 at 10.7 eV.", "Without the coupling, by the same functional and shift, absorption would reach 1 per μm at 5.70 eV, which is 0.57 eV above its band gap of 5.13 eV; the spread between polarisations would be 0.14 eV; the index at 589 nm would be 1.87; the Abbe number would be 43.1; a film's efficiency would be 0.0%."]}, "run_times": {"this_property": ["r²SCAN single point, 2 runs (12 atoms): 7 s (81 k-points) and 10 s (256 k-points) on 4 vCPUs (AMD EPYC).", "HSE06 single point (12 atoms, 32 k-points): 8 s on 16 vCPUs (AMD EPYC).", "r²SCAN+SOC single point with band energies (12 atoms, 81 k-points, with a search for the band edges over many further k-points): 10 s on 16 vCPUs (AMD EPYC).", "r²SCAN+SOC single point with independent-particle optics (12 atoms, 81 k-points, 5,184-point k-mesh for the optics, 70 empty bands): 38 min on 16 vCPUs (AMD EPYC).", "r²SCAN single point with independent-particle optics (12 atoms, 81 k-points, 5,184-point k-mesh for the optics, 35 empty bands): 3.2 min on 16 vCPUs (AMD EPYC).", "r²SCAN single point with independent-particle optics (12 atoms, 108 k-points, 35 empty bands): 3.5 min on 4 vCPUs (AMD EPYC).", "Together these used 11 vCPU-hours."]}}